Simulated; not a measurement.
{"series": "Capture at the levels of Hf_Al–v_O in α-Al₂O₃", "what_changes": "the charge", "about": "These values are gathered from the members' own records, and the series may have further members that aren't given here. A pair of members is compared in the methods that have both. The methods disagree on it if two put it in opposite orders, each by more than any stated margin, and it's otherwise too close to tell if one is within that margin. Signs are counted likewise. A percentage is null where the mean size is within the margin. Agreement between methods doesn't show that they're right.", "quantities": [{"quantity": "the level above the valence band, in eV", "methods_and_checks": ["DFT, in supercells of 120 to 224 sites, with the screened hybrid HSE06, r²SCAN with 1/ε∞ of exact exchange (DD-r²SCAN), the middle-range hybrid HISS and plain r²SCAN. Each has its own band edges and its own curves, along the line between the two charges' minima. A small v is a vacancy. HSE06's levels passed their lab check, missing 55 measured ones, mostly in Si, Ge and GaN, by 0.13 eV on average (10% of the gap), while HISS's and r²SCAN's failed it. HSE06's differences within a host missed by 0.14 eV, nearly their own mean size, its only three in oxides were about 0.4 eV too shallow, and no gate oxide or silicon nitride was checked."], "members": [{"member": "(+2/+1)", "note": "Its own record has further notes.", "HSE06": 3.34, "DD-r²SCAN": 4.51, "HISS": 4.05, "r²SCAN": 2.61}, {"member": "(+1/0)", "HSE06": 5.46, "DD-r²SCAN": 6.48, "HISS": 6.13, "r²SCAN": 4.63}, {"member": "(0/-1)", "note": "Its own record has further notes.", "HSE06": 6.56, "DD-r²SCAN": 7.64, "HISS": 7.3, "r²SCAN": 5.73}, {"member": "(-2/-3)", "HSE06": 7.7, "DD-r²SCAN": 8.96, "HISS": 8.51, "r²SCAN": 7.01}], "agreement": {"margin": 0.03, "all methods": {"on_each_member's_sign": {"agree": 4, "disagree": 0}, "on_each_pair's_order": {"agree": 6, "disagree": 0}}, "DD-r²SCAN against HSE06": {"on_each_member's_sign": {"agree": 4, "disagree": 0}, "on_each_pair's_order": {"agree": 6, "disagree": 0}, "mean_difference": 1.13, "mean_absolute_difference_as_percent_of_the_mean_size": 19.6, "mean_absolute_difference_in_changes_between_members_as_percent_of_their_mean_size": 5.7}, "HISS against HSE06": {"on_each_member's_sign": {"agree": 4, "disagree": 0}, "on_each_pair's_order": {"agree": 6, "disagree": 0}, "mean_difference": 0.732, "mean_absolute_difference_as_percent_of_the_mean_size": 12.7, "mean_absolute_difference_in_changes_between_members_as_percent_of_their_mean_size": 3.2}, "r²SCAN against HSE06": {"on_each_member's_sign": {"agree": 4, "disagree": 0}, "on_each_pair's_order": {"agree": 6, "disagree": 0}, "mean_difference": -0.77, "mean_absolute_difference_as_percent_of_the_mean_size": 13.4, "mean_absolute_difference_in_changes_between_members_as_percent_of_their_mean_size": 3.7}}}, {"quantity": "the mean of the two charges' relaxation energies, in eV", "methods_and_checks": ["DFT, in supercells of 120 to 224 sites, with the screened hybrid HSE06, r²SCAN with 1/ε∞ of exact exchange (DD-r²SCAN), the middle-range hybrid HISS and plain r²SCAN. Each has its own band edges and its own curves, along the line between the two charges' minima. A small v is a vacancy. These missed their lab check: 20 in HSE06, mostly in GaN, were too large by 0.17 eV on average (53% of their mean), as an offset and not a factor, though changes within a host were good to 28%."], "members": [{"member": "(+2/+1)", "note": "Its own record has further notes.", "HSE06": 1.38, "DD-r²SCAN": 1.43, "HISS": 1.46, "r²SCAN": 1.33}, {"member": "(+1/0)", "HSE06": 1.19, "DD-r²SCAN": 1.24, "HISS": 1.24, "r²SCAN": 1.18}, {"member": "(0/-1)", "note": "Its own record has further notes.", "HSE06": 1.14, "DD-r²SCAN": 1.19, "HISS": 1.19, "r²SCAN": 1.13}, {"member": "(-2/-3)", "HSE06": 1.17, "DD-r²SCAN": 1.22, "HISS": 1.22, "r²SCAN": 1.15}], "agreement": {"margin": 0.03, "all methods": {"on_each_member's_sign": {"agree": 4, "disagree": 0}, "on_each_pair's_order": {"agree": 4, "disagree": 0}}, "DD-r²SCAN against HSE06": {"on_each_member's_sign": {"agree": 4, "disagree": 0}, "on_each_pair's_order": {"agree": 4, "disagree": 0}, "mean_difference": 0.05, "mean_absolute_difference_as_percent_of_the_mean_size": 4.1, "mean_absolute_difference_in_changes_between_members_as_percent_of_their_mean_size": 0.0}, "HISS against HSE06": {"on_each_member's_sign": {"agree": 4, "disagree": 0}, "on_each_pair's_order": {"agree": 4, "disagree": 0}, "mean_difference": 0.0575, "mean_absolute_difference_as_percent_of_the_mean_size": 4.7, "mean_absolute_difference_in_changes_between_members_as_percent_of_their_mean_size": 12.2}, "r²SCAN against HSE06": {"on_each_member's_sign": {"agree": 4, "disagree": 0}, "on_each_pair's_order": {"agree": 4, "disagree": 0}, "mean_difference": -0.0225, "mean_absolute_difference_as_percent_of_the_mean_size": 1.8, "mean_absolute_difference_in_changes_between_members_as_percent_of_their_mean_size": 17.6}}}, {"quantity": "the classical barrier to capturing an electron, in eV, where the level is in the gap and the curves give one under 2.5", "methods_and_checks": ["DFT, in supercells of 120 to 224 sites, with the screened hybrid HSE06, r²SCAN with 1/ε∞ of exact exchange (DD-r²SCAN), the middle-range hybrid HISS and plain r²SCAN. Each has its own band edges and its own curves, along the line between the two charges' minima. A small v is a vacancy. These missed their lab check: half of 16 in HSE06 were 0.12 to 2.3 eV where the measured activation energy is under 0.09, so a high one doesn't show that the real capture is slow."], "members": [{"member": "(+2/+1)", "note": "Its own record has further notes."}, {"member": "(+1/0)", "note": "HSE06's, DD-r²SCAN's, HISS's and r²SCAN's rest on an extended curve."}, {"member": "(0/-1)", "note": "Its own record has further notes.", "HSE06": 0.04, "r²SCAN": 0.02}, {"member": "(-2/-3)", "DD-r²SCAN": 0.0, "HISS": 0.02}]}]}